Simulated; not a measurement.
{"property": "core-level binding energies and their shifts (XPS)", "surface": "Si(111), with one H on each top Si atom", "species": "acetone (acetone), after a reaction on the surface. It has become C3H7O (with H from the slab, bonded to the surface's Si). Within the slab 1 Si–H bond opened.", "structure_from": "r²SCAN+rVV10 in our DFT code relaxed it, after a search with a learned potential. That search was for the whole adsorbate and met this product on the way, so other products may lie lower, and the barrier to it wasn't calculated. In that functional it lies at -1.67 eV from the clean slab and the free adsorbate.", "slab": "The slab was cut from the bulk crystal, with 3 bilayers and an H-capped back. The lowest bilayer and its H are held. Here its cell has 54 Si, 24 H, 3 C and O in all, on 1.15 nm², which makes 0.87 of the added species per nm².", "definition": "A binding energy is the energy that takes one electron out of that atom's core shell, with the other electrons relaxed and the nuclei held, as in the main line of an X-ray photoelectron spectrum (XPS). It counts from the clean face's vacuum level, with the substrate's own lines held where they are on the clean face, as spectra are aligned in practice. A measured spectrum counts from the sample's Fermi level, and so lies several eV lower, so it's the distances between the lines here, the substrate's included, that compare with one. A shift is this line less the other, so that a positive one is a higher binding energy. Its initial-state part is the change in the depth of the shell's Kohn–Sham level without a hole, and its final-state part is the rest, which is negative where the hole is better screened. Satellites, multiplets and vibrations are left out.", "method": "Plane-wave PAW DFT in VASP 6.6.1, in r²SCAN, HSE06 and PBEsol, all on that one structure, with a cutoff of 450 eV, real-space projectors, Gaussian smearing of 0.05 eV, a shifted 2×2 mesh, and the Coulomb kernel cut off across the vacuum. The PAW files are Si_GW, H, C and O. Each energy is the difference of two self-consistent total energies, with and without the hole (ΔSCF). The hole is spherical and has no spin, and the rest of the core is frozen. The runs have no spin. The electron leaves the slab. Our own classical correction turns the thin slab, with a hole in every cell, into a thick solid with one hole. It treats the hole as a charge in a layered dielectric (after Komsa and Pasquarello, Phys. Rev. Lett. 110, 095505, 2013), whose permittivity is the slab's own answer to a field in r²SCAN. With a hole the bands' fillings are held, with few or no empty bands, so VASP's warnings of too few bands and of their order are expected. The energy is minimised until a step gains under 3 meV, or for at most 16 steps (twice, if those still gain over 30), in PBEsol from the ground state's orbitals, and then in each other functional from the last one's. That aims at the state which grows out of the ground state, though where the hole pulls an empty level down, electrons can drift into it. HSE06 took one point of that mesh, plus r²SCAN's change from there to the whole mesh. Charges are Bader's, from critic2, and count the hole's own. They're only a rough guide to a shift, since a hole makes its atom's basin swell, and the border between two atoms of one element moves easily. So a species' gain of Bader electrons overstates what the hole draws from the slab, most of all where its atom is bonded to the surface. A bond here is a distance within about 0.4 Å of the sum of two covalent radii.", "scale": "The calculation gives only differences, so each functional is made to match one measured line of each element, which no shift depends on: O 1s at 539.9 eV in H2O gas (as given by Ozaki et al., 2016); C 1s at 290.84 eV in CH4 gas (as given by Wang and Chong, 2025); Si 2p3/2 at 107.1 eV in SiH4 gas (our estimate from the 107.3 eV that Ozaki et al., 2016 give for Si 2p, which we take for the doublet's centre).", "known_errors": "Our lab check was on bare and ended faces of Si, Ge, diamond and SiC, small organic molecules on Si and Ge, and bare III–V faces. r²SCAN missed 31 measured shifts between two lines of one element in one sample by 0.12 eV on average, or 25% of their mean size (HSE06 by 0.12 eV and PBEsol by 0.14 eV), and by 0.6 at most, and had the right sign in 24 of the 25 of 0.2 eV or more. It missed 6 distances between lines of unlike elements by 0.17 eV on average, or 0.06% (HSE06 by 0.16 eV and PBEsol by 0.24 eV), and by 0.3 at most. In a change of those from one species or surface to another it missed by 0.23 eV, or 25% of the changes' mean size. That met our own marks. On the molecules by which we chose the PAW files, r²SCAN's shifts differed on average from those of all-electron PySCF, whose whole core relaxes, by 0.03 eV for O (2%; 8 molecules; 0.05 eV in the final-state part alone), 0.05 eV for C (1%; 10 molecules; 0.03 eV in the final-state part alone) and 0.18 eV for Si (7%; 6 molecules; 0.11 eV in the final-state part alone). In tests on a few insulators and semiconductors, a line moved by 0.03 eV on average and 0.16 at most with the holes twice as far apart, at the same coverage (21 holes, in PBEsol); by 0.03 eV on average and 0.10 at most with a thicker slab (9 holes, in PBEsol); by 0.01 eV on average and 0.08 at most with a finer k-mesh (15 holes, in PBEsol); by 0.03 eV on average and 0.13 at most with a cutoff of 600 eV and exact projectors (9 holes, in r²SCAN). No shift of a surface species from a free molecule was checked against measurements, and such a one also has the error of the face's vacuum level. The lines are for this coverage, and include the field of the species in the other cells. In three PBEsol tests outside metals, a quarter of the coverage moved a line by 0.14 to 0.37 eV, or 14 to 27% of the species' change to the vacuum level. A line also depends on its structure: bonds 0.02 Å shorter moved one molecule's Hf 4f by 0.22 eV.", "substrate": {"about": "Its own lines are of a hole on one atom near the clean slab's middle, which is only 4 Å under its outermost atoms, moved by their initial-state shifts to the mean of that element's atoms there.", "binding_energy_eV": {"Si 2p3/2": {"r²SCAN": 103.99, "HSE06": 104.06, "PBEsol": 104.13}}, "electronic_permittivity_in_the_slab's_middle_in_r²SCAN": 10.8, "change_of_the_vacuum_level_from_the_clean_face's_in_r²SCAN_eV": -0.23}, "lines": [{"line": "O 1s", "atom": "O1", "which_is": "O in C3H7O, bonded to C, and to Si of the surface", "atoms_like_it_with_itself": 1, "bond_lengths_ang": {"C": [1.44], "surface Si": [1.65]}, "height_over_the_clean_face's_outermost_heavy_atom_ang": 1.7, "binding_energy_eV": {"r²SCAN": 536.1, "HSE06": 536.04, "PBEsol": 536.17}, "shifts": [{"from": "free acetone's O bonded to C", "eV": {"r²SCAN": -1.68, "HSE06": -1.76, "PBEsol": -1.72}, "initial-state_part_in_r²SCAN_eV": 0.65, "final-state_part_in_r²SCAN_eV": -2.33}], "in_r²SCAN": {"bader_charge_without_and_with_the_hole_e": [-1.39, -0.81], "species'_gain_of_bader_electrons_with_the_hole": 0.21, "correction_for_the_hole's_images_already_included_eV": 2.71}}, {"line": "C 1s", "atom": "C2", "which_is": "C in C3H7O, bonded to H, O and 2 C", "atoms_like_it_with_itself": 1, "bond_lengths_ang": {"H": [1.1], "O": [1.44], "C": [1.51, 1.51]}, "height_over_the_clean_face's_outermost_heavy_atom_ang": 2.6, "binding_energy_eV": {"r²SCAN": 290.97, "HSE06": 291.01, "PBEsol": 290.97}, "shifts": [{"from": "free acetone's C bonded to O and 2 C", "eV": {"r²SCAN": -2.73, "HSE06": -2.82, "PBEsol": -2.73}, "initial-state_part_in_r²SCAN_eV": -0.58, "final-state_part_in_r²SCAN_eV": -2.15}], "in_r²SCAN": {"bader_charge_without_and_with_the_hole_e": [0.54, -0.58], "species'_gain_of_bader_electrons_with_the_hole": 0.17, "correction_for_the_hole's_images_already_included_eV": 2.9}}, {"line": "C 1s", "atom": "C3", "which_is": "C in C3H7O, bonded to 3 H and C", "atoms_like_it_with_itself": 2, "bond_lengths_ang": {"H": [1.09, 1.09, 1.09], "C": [1.51]}, "height_over_the_clean_face's_outermost_heavy_atom_ang": 3.4, "binding_energy_eV": {"r²SCAN": 289.47, "HSE06": 289.46, "PBEsol": 289.45}, "shifts": [{"from": "free acetone's C bonded to 3 H and C", "eV": {"r²SCAN": -1.66, "HSE06": -1.7, "PBEsol": -1.68}, "initial-state_part_in_r²SCAN_eV": -0.2, "final-state_part_in_r²SCAN_eV": -1.46}], "in_r²SCAN": {"bader_charge_without_and_with_the_hole_e": [0.01, -1.09], "species'_gain_of_bader_electrons_with_the_hole": 0.11, "correction_for_the_hole's_images_already_included_eV": 3.12}}, {"line": "Si 2p3/2", "atom": "Si4", "which_is": "surface Si bonded to 3 Si, and to O of the species", "atoms_like_it_with_itself": 1, "bond_lengths_ang": {"Si": [2.34, 2.36, 2.36], "species O": [1.65]}, "height_over_the_clean_face's_outermost_heavy_atom_ang": 0.0, "binding_energy_eV": {"r²SCAN": 104.7, "HSE06": 104.78, "PBEsol": 104.76}, "shifts": [{"from": "the substrate's own line", "eV": {"r²SCAN": 0.71, "HSE06": 0.71, "PBEsol": 0.63}, "initial-state_part_in_r²SCAN_eV": 0.36, "final-state_part_in_r²SCAN_eV": 0.35}], "in_r²SCAN": {"bader_charge_without_and_with_the_hole_e": [0.93, -0.29], "correction_for_the_hole's_images_already_included_eV": 2.42}}], "agreement_of_the_functionals": {"shifts_whose_sign_they_agree_on": 4, "shifts_whose_sign_they_disagree_on": 0, "their_mean_span": "0.08 eV, or 4% of the shifts' mean size"}, "clean_face's_top_atoms'_binding_energies_in_r²SCAN_eV": ["Si bonded to H and 3 Si, 0.0 Å deep: 104.18", "Si bonded to 4 Si, 0.8 Å deep: 104.00"], "structure": {"about": "In Å, with z along the outward normal. The atoms with lines are numbered, and the rest of the species and the slab's nearest atoms follow.", "cell_ang": [[11.531, 0.0, 0.0], [-5.766, 9.986, 0.0], [0.0, 0.0, 23.0]], "atoms": ["O1 0.00 0.00 0.00", "C2 -0.97 -0.57 0.90", "C3 -1.56 0.55 1.74", "Si4 -0.13 -0.08 -1.64", "H -1.78 -1.03 0.31", "C -0.29 -1.63 1.74", "H 0.53 -1.19 2.30", "H -1.00 -2.07 2.44", "H 0.10 -2.42 1.10", "H -2.30 0.16 2.44", "H -2.05 1.29 1.10", "H -0.77 1.05 2.30", "Si 1.77 1.02 -2.45", "Si -2.07 1.01 -2.43", "Si -0.16 -2.30 -2.42", "H -2.09 3.28 -0.19", "H 1.80 -3.45 -0.19", "H -2.09 -3.46 -0.19", "H -4.04 -0.08 -0.19", "Si -4.01 -0.09 -1.69", "Si -2.08 -3.43 -1.69", "Si -2.08 3.24 -1.69", "Si 1.77 -3.43 -1.69"]}, "run_times": ["the ground state of a slab in VASP, in PBEsol and then r²SCAN, with its answer to a field (82 atoms): 449 s on 16 vCPUs (AMD EPYC).", "the ground state of a slab in VASP, in PBEsol and then r²SCAN and then HSE06 (82 atoms): 623 s on 16 vCPUs (AMD EPYC).", "a core hole of a slab in VASP, in PBEsol and then r²SCAN, 4 runs (82 atoms): 200 to 253 s each on 16 vCPUs (AMD EPYC, Intel Xeon).", "a core hole of a slab in VASP, in PBEsol and then r²SCAN and then HSE06, 4 runs (82 atoms): 255 to 304 s each on 16 vCPUs (Intel Xeon)."]}